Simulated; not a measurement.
{"fragment": "CH3CH2CH3", "formula": "C3H8", "face": "NiSi₂(111)", "about": "Part of a network of reactions for the thermal atomic layer deposition of NiSi2 on itself. The slab was cut from the crystal at rev-vdW-DF2's lattice (a = 5.437 Å), and is 10.9 Å thick, with its lowest 50% of atoms held and Si outermost. In rev-vdW-DF2 it had the lowest surface energy of 18 endings of 9 low-index faces that aren't polar, each in its smallest cell, at chemical potentials midway between those of the film's equilibria with its two neighbouring solids. In rev-vdW-DF2's tests of this slab with Cl, CO and an adatom, a finer k-mesh than the energies' moved an energy of adsorption by up to 0.02 eV (2.5%), a wider cell (where the site was the same) by 0.009 eV (1.1%), and more held layers by 0.01 eV (1.2%), where the percentages are of those energies' mean size.", "method": "Plane-wave PAW DFT. rev-vdW-DF2 made the structures and vibrations, from starts that learned potentials proposed, and r²SCAN+rVV10, optB88-vdW and RPBE are single points on those structures. optB88-vdW is close kin to rev-vdW-DF2, so their agreement shows little, and RPBE has no dispersion, so it binds large fragments too weakly. A star marks what is adsorbed. Each fragment is alone in its cell on a clean face, where a film that grows is crowded and rough. Energies are electronic, with no zero-point energy unless they say so. The slab is Ni36Si72, with its lowest 54 atoms held, in a cell of 1.15 nm² by 27.5 Å, with a dipole correction. Its k-mesh is 2×2 shifted for structures and 3×3 shifted for energies, which are extrapolated from a Gaussian smearing of 0.2 eV. Each energy had a search for lower electronic states. rev-vdW-DF2's also tested for a magnet, and the other methods have spin only where it found one. Free molecules and solids were relaxed in rev-vdW-DF2 too, in cells and meshes of their own, and each method has one cutoff for them and the slab. Atoms count as bonded within 1.22 times the sum of their covalent radii plus 0.1 Å, and hollows of different stacking aren't told apart. Wavenumbers are with the slab held still, so by the reduced mass the stretch of a bond to one of its atoms is too low, by up to about half where that atom is much the lighter.", "search": "The learned potential PET-MAD relaxed 112 starts, which were made by docking it at random sites. It then tried 64 changes to the lowest. Another learned potential relaxed 144 more starts. DFT relaxed 4 of the proposed structures.", "known_errors": ["Against 9 binding energies of H, O and small molecules on Ru, Rh and Ir, derived from measurements, the mean absolute error was 0.33 eV (29% of the mean size) in rev-vdW-DF2, 0.49 (43%) in r²SCAN+rVV10, 0.33 (29%) in optB88-vdW and 0.29 (25%) in RPBE. In rev-vdW-DF2, all of them were too strong. RPBE's error is mostly that of NH₃ and two alkanes, which it binds too weakly or not at all. In rev-vdW-DF2, 7 differences between them of over 0.2 eV (0.61 on average) were 25% off, and 100% had the right sign. So rev-vdW-DF2 missed our pass mark (0.2 eV and 25%, with differences under 50% off and 85% right in sign). Trends between faces are barely tested. No measured case had a halogen, a precursor or a large ligand, or was on Mo or a compound.", "A random 75 early fragments were searched again, about three times as hard and from another seed. In rev-vdW-DF2 that found a state over 0.1 eV lower (3% of a mean formation energy) in 6 of them, by at most 0.8 eV. The larger ones among them had had about 50 to 65 starts on PET-MAD, where later ones have 112."], "adsorption_energy_eV": {"reaction": "CH3CH2CH3(g) → CH3CH2CH3*", "rev-vdW-DF2": -0.29, "r²SCAN+rVV10": -0.3, "optB88-vdW": -0.37, "RPBE": 0.15, "range": "0.52 eV, 187% of their mean size (0.08 eV without RPBE)", "signs": "differ, but only by RPBE's"}, "formation_energy_eV": {"reaction": "3 CH4(g) → CH3CH2CH3* + 2 H2(g)", "rev-vdW-DF2": 1.05, "r²SCAN+rVV10": 1.21, "optB88-vdW": 0.97, "RPBE": 1.76, "range": "0.79 eV, 63% of their mean size (0.24 eV without RPBE)", "signs": "agree"}, "desorption": {"about": "Whole, by detailed balance with an ideal gas, assuming that every collision sticks with no barrier, on 15 sites a nm². It may react sooner. The adsorbate's atoms vibrate harmonically on a rigid slab, with imaginary modes and those under 50 cm⁻¹ raised to that, which understates the entropy of what is loosely bound.", "°C": [200, 300, 400], "rev-vdW-DF2_zero_point_change_on_adsorbing_eV": 0.01, "free_energy_of_adsorption_at_10_Pa_eV": {"rev-vdW-DF2": [0.8, 1.01, 1.22], "r²SCAN+rVV10": [0.79, 1.0, 1.21], "optB88-vdW": [0.72, 0.93, 1.14]}, "log10_rate_constant_per_s": {"rev-vdW-DF2": [12.6, 12.9, 13.2], "r²SCAN+rVV10": [12.5, 12.9, 13.1], "optB88-vdW": [11.8, 12.3, 12.6], "range": [0.8, 0.6, 0.6]}, "unbound_at_this_structure_or_too_weakly_bound_for_a_rate_in": ["RPBE"]}, "in_rev-vdW-DF2": {"bonded": "no bond to the slab", "bonds_to_the_slab_Å": "none, and the nearest contact is 3.04 Å", "own_bonds_Å": {"C1–C5": 1.53, "C5–C8": 1.53}, "bader_charge_e": -0.04, "bader_charges_e": {"C1": 0.02, "C5": 0.07, "C8": 0.02}, "work_function_eV": {"clean": 4.74, "with_it": 4.65}, "largest_move_of_a_slab_atom_Å": 0.01, "wavenumbers_cm-1": "37 45 57 73 86 97 221 275 365 719 859 877 900 1042 1139 1164 1268 1318 1349 1367 1428 1430 1437 1447 1452 2902 2916 2919 2941 2973 2981 2997 2999", "structure_Å": "C1 0.00 0.00 3.43; H2 0.61 -0.30 4.30; H3 -0.09 1.10 3.44; H4 0.57 -0.28 2.53; C5 -1.37 -0.68 3.45; H6 -1.96 -0.34 2.58; H7 -1.93 -0.36 4.34; C8 -1.26 -2.20 3.43; H9 -2.25 -2.68 3.44; H10 -0.73 -2.55 2.53; H11 -0.70 -2.58 4.30"}, "run_times": ["a search for a fragment's poses with the learned potential PET-MAD (119 atoms): 930 s on 16 vCPUs (AMD EPYC).", "relaxations with a learned potential, and not DFT (119 atoms): 38 s on one shared H100.", "rev-vdW-DF2 relaxation of a slab, 5 runs (108 to 119 atoms): 33 to 325 s each on 16 vCPUs (AMD EPYC).", "rev-vdW-DF2 single point on a slab, with a search for lower electronic states, 3 runs (108 to 119 atoms): 26 to 482 s each on 16 vCPUs (AMD EPYC).", "r²SCAN+rVV10 single point on a slab, with a search for lower electronic states, 2 runs (108 to 119 atoms): 128 to 203 s each on 16 vCPUs (AMD EPYC).", "optB88-vdW single point on a slab, with a search for lower electronic states, 2 runs (108 to 119 atoms): 47 to 83 s each on 16 vCPUs (AMD EPYC).", "RPBE single point on a slab, with a search for lower electronic states, 2 runs (108 to 119 atoms): 45 to 76 s each on 16 vCPUs (AMD EPYC).", "rev-vdW-DF2 force constants of an adsorbate by finite differences in the DFT code, 2 runs (119 atoms): 489 to 783 s each on 16 vCPUs (AMD EPYC)."]}